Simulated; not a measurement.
{"formula": "CaIr2Si2", "space_group": "I4/mmm", "property": "surface energy and work function", "of": {"face": "(0 0 1)", "terminations": ["Ca, with Si at 1.26 Å beneath it as cut", "Si, with 2 Ir at 1.23 Å beneath it as cut"]}, "method": {"name": "r²SCAN on a slab", "program": "dft", "known_error": "In our r²SCAN tests, work functions were 0.2 eV too low on average and up to 0.7 (37 faces of 16 crystals), and five elements' mean surface energies within 21% of measurement; compounds' are untested."}, "notes": ["The surface stress is rough: in our test on one face of a metal, it went from 0.8 to 1.9 N/m with the mesh and the thickness.", "The cut breaks 23.9 Ca–Ir (3.22 Å), 23.9 Ca–Si (3.15 Å) and 6.0 Si–Si (2.52 Å) bonds per nm², for the two new faces together.", "The slab's two sides differ, so its energy and stress are their means, and any pair of numbers is in the order of the terminations.", "The slab is bare and stoichiometric. A learned potential (PET-OMat) chose its cut and starting positions, from which r²SCAN relaxed it, with its middle held. A reconstruction may have been missed, and no other thickness was tried.", "The values leave out spin–orbit coupling."], "values": {"mean_surface_energy_J_per_m2": 1.35, "work_function_eV": [2.53, 4.84], "mean_tensile_surface_stress_averaged_over_directions_N_per_m": 0.4, "outer_atoms_move_out_from_slab_middle_A": [{"Ca": -0.15}, {"Si": -0.14}]}, "structure": {"cell": {"a": 4.087, "c": 9.98}, "sites": [["Ca", "2a", 0, 0, 0], ["Ir", "4d", 0, 0.5, 0.25], ["Si", "4e", 0, 0, 0.3738]], "relaxed_in": "r²SCAN", "starting_structure": "a calculated one from the Open Quantum Materials Database", "slab": {"atoms": 15, "thickness_A": 15.0, "surface_cell": {"a": 4.09, "b": 4.09, "gamma": 90.0}}}, "ground_state": {"method": "r²SCAN", "program": "dft", "energy_above_hull_meV_per_atom": 0, "magnetic_order": "none"}, "notes_on_the_results": {"notes": ["Another cut of this face gives 1.37 J/m²."]}, "run_times": {"this_property": ["The learned potential PET-OMat, first guess at the structure, which DFT may not use (5 atoms): 7 s on 4 vCPUs (AMD EPYC).", "The learned potential PET-OMat, screening and relaxations of candidate slabs, 3 runs (at most 112 atoms): from 26 s (1 face) to 2.1 min (13 faces) on 16 vCPUs, summing to 3.1 min.", "r²SCAN relaxation in a fixed cell, 5 runs (cell with vacuum): from 26 s (15 atoms, 81 k-points, 5 steps) to 2.0 min (40 atoms, 35 k-points, 4 steps) on 16 vCPUs, summing to 5.3 min.", "r²SCAN single point, 4 runs: from 60 s to 1.8 min (both of those: 5 atoms, 2,548 k-points) on 4 vCPUs (Intel Xeon), summing to 5.9 min.", "r²SCAN single point, 6 runs: from 43 s (10 atoms, 1,300 k-points) to 2.6 min (40 atoms, 70 k-points, cell with vacuum) on 16 vCPUs (Intel Xeon), summing to 8.2 min.", "Together these used 4.8 vCPU-hours.", "These runs were for 5 cuts of its faces together."]}}